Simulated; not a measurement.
{"formula": "Pd5Au7", "space_group": "C2/m", "property": "electric field gradients and quadrupole couplings", "method": {"name": "r²SCAN", "program": "dft", "known_error": "In our tests on 74 crystals, 83 quadrupole couplings of various elements lay typically 10% from the measured ones, and within 25% four times in five, though small ones can be far off."}, "notes": ["Spin–orbit coupling is left out, which can move the gradients at and beside Au. In our tests it moved some heavy elements' by next to nothing, and Bi's in Bi₂Se₃ by over half."], "caution": "Some of these results are doubtful; see the notes after them.", "values": {"sites": null}, "structure": {"cell": {"a": 14.673, "b": 2.861, "c": 10.606, "beta": 117.74}, "sites": [["Pd", "2a", 0, 0, 0], ["Pd", "4i", 0.1674, 0, 0.5009], ["Pd", "4i", 0.3064, 0, 0.2524], ["Au", "2d", 0, 0.5, 0.5], ["Au", "4i", 0.0286, 0, 0.7509], ["Au", "4i", 0.3328, 0, 0.9966], ["Au", "4i", 0.3584, 0, 0.7461]], "relaxed_in": "r²SCAN", "starting_structure": "a calculated one from the Alexandria database"}, "ground_state": {"method": "r²SCAN", "program": "dft", "energy_above_hull_meV_per_atom": 31, "magnetic_order": "none"}, "notes_on_the_results": {"notes": ["The gradients are for atoms at rest. Vzz is the tensor's principal value of largest size, in 10²¹ V/m², and η its asymmetry. C_Q is the size of eQVzz/h, for ¹⁹⁷Au, which has spin 3/2 and Q = +547 mb (Stone, IAEA, INDC(NDS)-0833, 2021). A site's number counts its element's sites in the structure's order. None is given as a value, since a gradient at Au didn't settle.", "At Au1, Vzz = +2.57 along c and η = 0.91, so ¹⁹⁷Au has C_Q = 34.1 MHz and its NQR line at 19.2 MHz.", "At Au2, Vzz = −1.48 at 31° to its shortest bond (to Pd) and η = 0.28, so ¹⁹⁷Au has C_Q = 19.6 MHz and its NQR line at 9.91 MHz.", "The gradient at Au3 didn't settle, since its Vzz of about +0.47 changes by 0.28 on a coarser mesh of k-points.", "The gradient at Au4 didn't settle, since its Vzz of about −0.42 changes by 0.16 on a coarser mesh of k-points.", "By Löwdin's projections, Au1's d orbitals hold 9.75 electrons, and dxy + dx²−y² − (dxz + dyz)/2 − dz² is −0.01, with z along the axis of Vzz; Au2's d orbitals hold 9.76 electrons, and dxy + dx²−y² − (dxz + dyz)/2 − dz² is 0.00, with z along the axis of Vzz. These counts move charge from anions to cations, so they compare only between sites with like neighbours, and to about 0.03 electron. A positive imbalance makes Vzz more positive, but uneven p orbitals, which aren't counted, often outweigh it.", "Vzz at other sites: Pd1 −0.91 (with η = 0.81, so of unsure sign), Pd2 −0.87, Pd3 −0.48. Vzz at Pd3 is unsure, since it changes much with the k-points.", "At another element's site that isn't called unsure, a coarser mesh of k-points may change the gradient by up to a quarter, or by 0.04 × 10²¹ V/m² where it is small."]}, "run_times": {"this_property": ["r²SCAN single point with electric field gradients, 2 runs (12 atoms, 800 eV cutoff): 28 s (432 k-points) and 75 s (960 k-points) on 16 vCPUs (AMD EPYC).", "r²SCAN single point (12 atoms, 480 k-points): 42 s on 16 vCPUs (Intel Xeon).", "Together these used 39 vCPU-minutes."]}}